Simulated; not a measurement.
{"material": "perovskite BaTiO₃ with 1 Y for Ba and 1 Al for Ti in 8 formula units, with its cations in a quasi-random order, stress-free", "wanted": "its permittivity, soft modes and gap, as a capacitor's dielectric", "series": ["perovskite ATiO₃ with 1 Y for A and 1 Al for Ti in 8 formula units, with its cations in a quasi-random order, stress-free: A changes", "perovskite BaTiO₃ with 1 M for Ba and 1 Al for Ti in 8 formula units, with its cations in a quasi-random order, stress-free: M changes", "perovskite BaTiO₃ with n times 1 Y for Ba and 1 Al for Ti, with its cations in a quasi-random order, stress-free: the share changes"], "method": "Plane-wave PAW DFT in VASP 6.6.1 (a patched build, r10), at 0 K and without spin, in a neutral periodic cell, Ba₇YTi₇AlO₂₄. It has a cutoff of 600 eV, mostly the GW potentials, a correction for Pulay stress, and 8 k-points, moved a quarter of a step off Γ. Its cations' order is the one in that cell whose pair correlations are nearest to a random alloy's. The learned potential PET-MAD searched for distortions from 34 shaken starts, and PBEsol relaxed its lowest minimum. Each functional relaxed the atoms and the lattice itself, and went on downhill wherever a vibration at Γ was unstable, alone or with a strain, whose stiffness was taken from the learned potential. So only distortions with this cell's period were tried. Force constants are by central differences: along all 117 directions in PBEsol, and along the soft and polar ones (13 in r²SCAN+rVV10 and 15 in the LDA) in the others, with PBEsol's between the rest. Optical permittivities and Born charges are by perturbation theory, which VASP doesn't have for meta-GGAs. So each permittivity that is labelled r²SCAN+rVV10 has that functional's structure and forces, but PBEsol's optical part and Born charges on that structure. For fields of 1 MV/cm, the atoms are relaxed at fixed strain under the field's forces on their zero-field Born charges, with the symmetry that the field leaves. Gaps are on a finer mesh through Γ. A hybrid's is for the r²SCAN+rVV10 structure, as PBEsol's gap there plus the hybrid's change from it on a coarse mesh. The dielectric-dependent hybrid is PBE0 with its share of exact exchange set to 1 over PBEsol's mean optical permittivity there.", "definitions": "Permittivities are relative and at fixed strain, for one domain with classical ions at 0 K, and have no part from moving walls, hopping defects or carriers. a, b and c are the conventional axes of the ideal perovskite structure, as this cell deforms them. Where it shears them, values along a, b and c are along the three perpendicular directions that lie nearest to them. A mean is a third of the trace. A numerical range is for every force constant being 0.1 eV/Å² stiffer or softer, and a permittivity is given as over a value where a direction that carries a dipole is too flat to resolve. The permittivity between two fields is the change in electric displacement over the change in field, each applied to the relaxed cell. An axis's soft mode is the lowest transverse vibration that gives at least a tenth of the ions' permittivity along it, or else the one that gives most. Where several give about a tenth, a slight change in the forces can change which that is. A negative frequency is an imaginary one. A polar distortion is one that allows a polarisation which the ions on their ideal sites wouldn't, and may be only a dopant's off-centring. Shifts are from the nearest ideal sites, less the anions' mean shift. Their polarisation has no part from the electrons, and includes that of the atoms that move around a dopant or vacancy, which isn't ferroelectricity. Space groups hold within 0.012 Å, and coordinations are Hoppe's effective ones. A cell's framework is the bonds of the cations on Ti's sites, up to 1.3 times each one's mean length. The cell counts as its phase while it keeps most of the ideal framework's bonds, gains few others, and keeps roughly its shape, so it may be tilted, distorted, or rebuilt around a dopant.", "known_errors": ["Against measurements, where the first method is judged by marks that were set beforehand. In these checks alone, a cell with any polar distortion counts as having a 1/ε of 0, since none of the measured crystals is ferroelectric.", "1/ε of titanates and KTaO₃ at room temperature, in r²SCAN+rVV10, PBEsol and the LDA: 5 values are off by a mean 46%, 61% and 32%, or with signs −43%, −61% and −12% (mark 20%). That misses. Scored again afterwards, with each polar cell's own permittivity: 5 values are off by a mean 36%, 42% and 32%, or with signs −33%, −41% and −12%.", "1/ε of rutile, titanates and BaZrO₃ under 50 K, in r²SCAN+rVV10, PBEsol and the LDA: 6 values are off by a mean 32%, 49% and 31%, or with signs −27%, −49% and −2.7% (mark 20%). That misses.", "1/ε between undoped oxides or their axes, in r²SCAN+rVV10, PBEsol and the LDA: 20 changes are off by 23%, 24% and 26% of their mean size (mark 50%); the sign is right in 20, 20 and 20 of 20 (mark 80%). That passes. Scored again afterwards, with each polar cell's own permittivity: 20 changes are off by 24%, 26% and 26% of their mean size; the sign is right in 20, 19 and 20 of 20.", "1/ε with doping or alloying, in rutile, perovskites and MgO, where Al in rutile has only a sign, in r²SCAN+rVV10, PBEsol and the LDA: 7 changes are off by 132%, 122% and 136% of their mean size (mark 50%); the sign is right in 8, 5 and 7 of 10 (mark 80%). That misses. Scored again afterwards, with each polar cell's own permittivity: 7 changes are off by 62%, 72% and 63% of their mean size; the sign is right in 8, 6 and 7 of 10.", "Whether a crystal, alloy or strained film is ferroelectric when cold, in r²SCAN+rVV10, PBEsol and the LDA: it's right in 17, 15 and 17 of 19 (mark 80%). That passes.", "SrTiO₃'s permittivity between ±1 MV/cm at room temperature, from a fit that is probably extrapolated, and which of two directions in rutile a field lowers more, in r²SCAN+rVV10, PBEsol and the LDA: 1 value is off by 39%, 54% and 17%, or with signs 39%, 54% and 17% (mark 30%); the sign is right in 1, 1 and 1 of 1 (mark 100%). That misses.", "Undoped oxides' soft modes at room temperature, in r²SCAN+rVV10, PBEsol and the LDA: 11 values are off by a mean 17%, 27% and 15%, or with signs −14%, −27% and −9% (mark 15%). That misses.", "Undoped oxides' lattice constants at room temperature, in r²SCAN+rVV10, PBEsol and the LDA: 12 values are off by a mean 0.2%, 0.3% and 1.2%, or with signs −0.2%, −0.3% and −1.2% (mark 0.5%). That passes.", "Undoped oxides' optical permittivity, which for the first method is PBEsol's on its structure, in r²SCAN+rVV10, PBEsol and the LDA: 7 values are off by a mean 15%, 16% and 15%, or with signs 15%, 16% and 15% (mark 10%). That misses.", "Undoped oxides' gaps, mostly optical ones, in HSE06, the dielectric-dependent hybrid, r²SCAN+rVV10, PBEsol and the LDA: 18 values are off by a mean 8%, 6%, 29%, 42% and 40%, or with signs −2.6%, 3.0%, −29%, −42% and −40% (mark 10%); 11 changes are off by 38%, 20%, 38%, 48% and 43% of their mean size (mark 50%); the sign is right in 10, 11, 10, 9 and 10 of 11 (mark 80%). That passes.", "A ferroelectric cell's permittivity is that of one frozen domain. So a dopant or strain that makes it more polar can lower it here, and yet raise it at room temperature, by bringing the Curie point nearer. No such permittivity has a check against measurements.", "A finer k-mesh moved a soft mode's force constant by up to 0.1 eV/Å² in rutile, anatase and SrTiO₃, which is about 3% of a permittivity of 100, and 30% of one of 1,000. Equivalent axes can differ by as much. Four cases were repeated whole on finer meshes, which moved their gaps by under 1%.", "In the first 63 repeats in Quantum ESPRESSO, with other potentials, PBEsol's 1/ε differed by a median 3%. Soft crystals differed more: KTaO₃'s permittivity was about 330 here and 2,500 there, and BaO's 109 and 75.", "A doped cell is one arrangement, and not an average over them. So the arrangement, and the cell's shape, can decide the sign of a change, and of a trend with the share.", "The learned potential slightly favours polar forms. Of the first 135 cells that were searched again from another seed, two ended lower, by 1 and 4 meV per formula unit. "], "doubts": ["Some of these results are doubtful; see the notes after them."], "static_permittivity_along_a_b_c": {"r²SCAN+rVV10": [132, 132, 47.9], "PBEsol": [148, 148, 43.6], "LDA": [195, 195, 49.2]}, "mean_static_permittivity": {"r²SCAN+rVV10": 104, "PBEsol": 113, "LDA": 146}, "principal_static_permittivities": {"r²SCAN+rVV10": [38.6, 125, 148], "PBEsol": [38.4, 124, 178], "LDA": [43.3, 148, 248]}, "optical_permittivity_along_a_b_c": {"PBEsol on the r²SCAN+rVV10 structure": [6.0, 6.0, 5.67], "PBEsol": [6.01, 6.01, 5.65], "LDA": [6.14, 6.14, 5.85]}, "along b (the most polarisable axis in PBEsol)": {"static_permittivity's_numerical_range": {"r²SCAN+rVV10": [123, 142], "PBEsol": [137, 163], "LDA": [174, 226]}, "permittivity_between_fields_of_±1_MV_per_cm": {"r²SCAN+rVV10": 177, "PBEsol": 169, "LDA": 158}, "polarisation_gained_in_each_field_uC_per_cm2": {"r²SCAN+rVV10": [23.16, 7.93], "PBEsol": [21.22, 8.51], "LDA": [17.81, 10.03]}, "energy_stored_in_each_field_J_per_cm3": {"r²SCAN+rVV10": [7.23, 3.53], "PBEsol": [6.3, 3.77], "LDA": [6.26, 4.39]}}, "soft_mode_along_a_b_c_per_cm": {"r²SCAN+rVV10": [74, 74, 74], "PBEsol": [64, 64, 79], "LDA": [57, 57, 75]}, "its_share_of_the_ions'_permittivity": {"r²SCAN+rVV10": [0.18, 0.18, 0.24], "PBEsol": [0.22, 0.22, 0.14], "LDA": [0.36, 0.36, 0.16]}, "the_cell's_lowest_and_highest_optical_vibration_per_cm": {"PBEsol": [64, 784]}, "gap_eV": {"r²SCAN+rVV10": 2.51, "PBEsol": 2.09, "LDA": 1.99, "HSE06": 3.63, "dielectric-dependent hybrid": 3.65}, "dielectric-dependent_hybrid's_share_of_exact_exchange": 0.17, "space_group": {"r²SCAN+rVV10": "Cm, with a polar distortion", "PBEsol": "Cm, with a polar distortion", "LDA": "Cm, with a polar distortion"}, "a_b_c_A": {"r²SCAN+rVV10": [3.947, 3.947, 4.012], "PBEsol": [3.934, 3.934, 4.007], "LDA": [3.904, 3.904, 3.95]}, "angles_deg": {"r²SCAN+rVV10": [89.8, 90.2, 90.1], "PBEsol": [89.8, 90.2, 90.1], "LDA": [89.9, 90.1, 90.1]}, "volume_per_formula_unit_A3": {"r²SCAN+rVV10": 62.5, "PBEsol": 62.01, "LDA": 60.19}, "mean_polar_shift_of_Ti_along_a_b_c_A": {"r²SCAN+rVV10": [0.036, -0.036, -0.124], "PBEsol": [0.028, -0.028, -0.13], "LDA": [0.019, -0.019, -0.101]}, "polarisation_of_the_ions'_shifts_by_formal_charges_uC_per_cm2": {"r²SCAN+rVV10": 21.3, "PBEsol": 22.3, "LDA": 18.3}, "mean_angle_at_the_anions_that_join_octahedra_deg": {"r²SCAN+rVV10": 173.3, "PBEsol": 173.1, "LDA": 174.3}, "what_explains_them_in_r²SCAN+rVV10": {"by_element": {"Ba": {"mean_bond_A": 2.814, "shortest_bond_A": 2.728, "coordination": 11.9, "largest_shift_A": 0.1, "mean_PBEsol_born_charge_along_a_b_c_e": [2.79, 2.79, 2.83]}, "Y": {"mean_bond_A": 2.456, "shortest_bond_A": 2.307, "coordination": 6.8, "largest_shift_A": 0.53, "mean_PBEsol_born_charge_along_a_b_c_e": [4.02, 4.02, 3.85]}, "Ti": {"mean_bond_A": 1.957, "shortest_bond_A": 1.83, "coordination": 5.5, "largest_shift_A": 0.19, "mean_PBEsol_born_charge_along_a_b_c_e": [6.53, 6.53, 5.84]}, "Al": {"mean_bond_A": 1.974, "shortest_bond_A": 1.956, "coordination": 5.9, "largest_shift_A": 0.09, "mean_PBEsol_born_charge_along_a_b_c_e": [3.94, 3.94, 4.01]}, "O": {"largest_shift_A": 0.16, "mean_PBEsol_born_charge_along_a_b_c_e": [-3.05, -3.05, -2.86]}}, "framework's_bonds": {"ideal": 48, "lost": 0, "new": 0}, "valence_edge": {"over_the_mean_potential_at_the_oxygen_cores_eV": 122.14, "elements'_shares": {"O": 0.99}}, "conduction_edge": {"over_the_mean_potential_at_the_oxygen_cores_eV": 124.65, "elements'_shares": {"Ti": 0.92, "O": 0.06}}}, "changes": {"from": "perovskite BaTiO₃, stress-free", "1000 over the mean static permittivity": {"r²SCAN+rVV10": -10.9, "PBEsol": -9.1, "LDA": -4.4, "methods_agree_on_the_sign": "yes"}, "the permittivity between fields of ±1 MV/cm along the most polarisable axis": {"r²SCAN+rVV10": 123.6, "PBEsol": 102.6, "LDA": -101.0, "methods_agree_on_the_sign": "no"}, "the gap, in eV": {"r²SCAN+rVV10": -0.24, "PBEsol": -0.23, "LDA": -0.14, "HSE06": -0.24, "dielectric-dependent hybrid": -0.23, "methods_agree_on_the_sign": "yes"}}, "r²SCAN+rVV10_structure": {"cell_A": [[7.894, -0.004, -0.011], [-0.004, 7.894, 0.011], [-0.011, 0.011, 8.023]], "fractional_positions": {"Ba": "0.0024 0.9976 0.9947; 0.0021 0.5034 0.9985; 0.0030 0.5004 0.4971; 0.4966 0.9979 0.9985; 0.4996 0.9970 0.4971; 0.4990 0.5010 0.9952; 0.4986 0.5014 0.4988", "Y": "0.0184 0.9816 0.4463", "Ti": "0.2527 0.2548 0.2407; 0.2506 0.2416 0.7370; 0.2527 0.7473 0.7487; 0.7523 0.2477 0.2427; 0.7578 0.2422 0.7367; 0.7452 0.7473 0.2407; 0.7584 0.7494 0.7370", "Al": "0.2509 0.7491 0.2457", "O": "0.2470 0.2507 0.0100; 0.9999 0.2364 0.2671; 0.2395 0.9965 0.2594; 0.2386 0.2378 0.5057; 0.9960 0.2533 0.7563; 0.2434 0.0039 0.7517; 0.2503 0.7497 0.0019; 0.0035 0.7605 0.2594; 0.2489 0.5002 0.2548; 0.2340 0.7660 0.5014; 0.9961 0.7566 0.7517; 0.2464 0.5042 0.7461; 0.7506 0.2494 0.0139; 0.4996 0.2465 0.2566; 0.7636 0.0001 0.2671; 0.7530 0.2470 0.5086; 0.4936 0.2519 0.7517; 0.7467 0.0040 0.7563; 0.7493 0.7530 0.0100; 0.4998 0.7511 0.2548; 0.7535 0.5004 0.2566; 0.7622 0.7614 0.5057; 0.4958 0.7536 0.7461; 0.7481 0.5064 0.7517"}}, "notes_on_the_results": {"doubts": ["In r²SCAN+rVV10 and PBEsol a field of 1 MV/cm seems to switch the cell to another polarisation or form, which may even lie slightly lower, so the permittivity between the fields includes that jump, and may not be reversible.", "In r²SCAN+rVV10, PBEsol and the LDA the cell is polar, so its permittivity may be a frozen ferroelectric's, and far from that at room temperature."]}, "run_times": ["a search with the learned potential PET-MAD, 3 runs (20 to 40 atoms): 81 to 368 s each on 16 vCPUs (AMD EPYC, Intel Xeon).", "PBEsol relaxation in VASP, 2 runs (40 atoms): 335 to 638 s each on 32 vCPUs (AMD EPYC, Intel Xeon).", "PBEsol forces on displaced atoms in VASP, 8 runs (40 atoms): 1,275 to 2,061 s each on 32 vCPUs (AMD EPYC, Intel Xeon).", "r²SCAN+rVV10 relaxation in VASP, 2 runs (40 atoms): 869 to 1,426 s each on 32 vCPUs (AMD EPYC).", "PBEsol permittivity and Born charges by perturbation theory in VASP, 2 runs (40 atoms): 1,923 to 2,742 s each on 32 vCPUs (AMD EPYC, Intel Xeon).", "r²SCAN+rVV10 forces on displaced atoms in VASP, 4 runs (40 atoms): 753 to 1,429 s each on 32 vCPUs (AMD EPYC, Intel Xeon).", "r²SCAN+rVV10 relaxation under constant forces in VASP, 5 runs (40 atoms): 924 to 1,642 s each on 32 vCPUs (AMD EPYC, Intel Xeon).", "r²SCAN+rVV10 levels on a fine mesh in VASP (40 atoms): 860 s on 32 vCPUs (Intel Xeon).", "PBEsol relaxation under constant forces in VASP, 2 runs (40 atoms): 528 to 1,083 s each on 32 vCPUs (AMD EPYC).", "PBEsol levels on a fine mesh in VASP, 2 runs (40 atoms): 615 to 641 s each on 32 vCPUs (AMD EPYC).", "LDA relaxation in VASP (40 atoms): 519 s on 32 vCPUs (AMD EPYC).", "LDA forces on displaced atoms in VASP, 2 runs (40 atoms): 724 to 1,184 s each on 32 vCPUs (AMD EPYC, Intel Xeon).", "LDA permittivity and Born charges by perturbation theory in VASP (40 atoms): 1,474 s on 32 vCPUs (AMD EPYC).", "LDA relaxation under constant forces in VASP, 2 runs (40 atoms): 404 to 880 s each on 32 vCPUs (AMD EPYC).", "LDA levels on a fine mesh in VASP (40 atoms): 622 s on 32 vCPUs (AMD EPYC).", "HSE06 single point in VASP, 3 runs (20 to 40 atoms): 238 to 860 s each on 32 vCPUs (AMD EPYC, Intel Xeon).", "dielectric-dependent hybrid single point in VASP (40 atoms): 846 s on 32 vCPUs (AMD EPYC).", "PBEsol relaxation in VASP, 6 runs (20 atoms): 72 to 265 s each on 16 vCPUs (AMD EPYC, Intel Xeon).", "PBEsol forces on displaced atoms in VASP, 4 runs (20 atoms): 243 to 845 s each on 16 vCPUs (AMD EPYC, Intel Xeon).", "r²SCAN+rVV10 relaxation in VASP, 2 runs (20 atoms): 420 to 628 s each on 16 vCPUs (AMD EPYC).", "PBEsol permittivity and Born charges by perturbation theory in VASP, 2 runs (20 atoms): 324 to 1,120 s each on 16 vCPUs (AMD EPYC, Intel Xeon).", "r²SCAN+rVV10 forces on displaced atoms in VASP, 4 runs (20 atoms): 353 to 859 s each on 16 vCPUs (AMD EPYC, Intel Xeon).", "LDA relaxation in VASP, 2 runs (20 atoms): 111 to 174 s each on 16 vCPUs (AMD EPYC, Intel Xeon).", "LDA forces on displaced atoms in VASP, 2 runs (20 atoms): 150 to 547 s each on 16 vCPUs (AMD EPYC, Intel Xeon).", "PBEsol levels on a fine mesh in VASP, 2 runs (20 atoms): 95 to 291 s each on 16 vCPUs (AMD EPYC)."]}